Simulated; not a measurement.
{"formula": "InUBr6", "space_group": "R-3", "property": "electric field gradients and quadrupole couplings", "method": {"name": "r²SCAN+U (U = 1 eV on uranium)", "program": "dft", "known_error": "In our tests on 74 crystals, none a known magnet or with a U, 83 quadrupole couplings lay typically 10% from the measured ones, but small ones can be far off, and in four salts with nearly degenerate d orbitals Fe's Mössbauer splittings were mostly 1.6 to 3 times too large."}, "notes": ["The gradients are for atoms at rest. Vzz is the tensor's principal value of largest size. A coupling is the size of eQVzz/h, for the isotope's tabulated quadrupole moment Q (Stone, IAEA, INDC(NDS)-0833, 2021).", "Spin–orbit coupling is left out, which can move the gradients at and beside In and U. In our tests it moved some heavy elements' by next to nothing, and Bi's in Bi₂Se₃ by over half.", "The gradients are those of the magnetic state, whose order, uneven filling of the orbitals or slight distortion can give a site a gradient or an asymmetry that the structure's symmetry forbids. Where it makes a site's atoms differ, the largest is given. An NQR line leaves out the hyperfine field of that order, which would split it.", "The remaining notes are on the crystal's structure and ground state.", "The ground state's moments on uranium are the spins alone, without the orbital moments that spin–orbit coupling brings. The real moments on uranium, and their order, may be quite different, or they may vanish.", "In our tests on UO₂, CeO₂ and CeF₃, the gap in r²SCAN+U was about 1 to 3 eV too narrow (against the measured gaps in Chen and Kaltsoyannis, J. Phys. Chem. C 126, 11426, 2022; Lukens et al., Chemical Science, 2023; and Itoh et al., Journal of Luminescence, 2009).", "r²SCAN+U can choose the wrong magnetic order, or give one to a crystal that really has none."], "caution": "The crystal's structure or ground state is in some doubt; see the notes after the results.", "values": {"sites": {"In": {"Vzz_1e21_V_per_m2": 0.23, "asymmetry": 0.17, "isotope": "115In", "quadrupole_coupling_size_MHz": 4.22, "highest_NQR_line_MHz": 0.701}, "U": {"Vzz_1e21_V_per_m2": null}, "Br": {"Vzz_1e21_V_per_m2": 14.1, "asymmetry": 0.39, "Vzz_axis": "at 15° to its shortest bond (to U)", "isotope": "79Br", "quadrupole_coupling_size_MHz": 105, "highest_NQR_line_MHz": 53.8}}}, "structure": {"cell": {"a": 7.187, "c": 20.067}, "sites": [["In", "3a", 0, 0, 0], ["U", "3b", 0, 0, 0.5], ["Br", "18f", 0.0094, 0.3784, 0.0892]], "relaxed_in": "r²SCAN+U (U = 1 eV on uranium)", "starting_structure": "a calculated one from the Alexandria database"}, "ground_state": {"method": "r²SCAN+U", "program": "dft", "energy_above_hull_meV_per_atom": 175, "magnetic_order": "antiferromagnetic"}, "notes_on_the_results": {"notes": ["In 10²¹ V/m², Vzz comes out as −0.2 (asymmetry 0.72) at U. That isn't given as a value, since the f shell may be partly filled, and this calculation can't be relied on for which of its orbitals are filled.", "By Löwdin's projections, Br's p orbital along the axis of Vzz holds 1.63 electrons, and the two across it 1.79 each on average. These counts move charge from anions to cations, so they compare only between sites with like neighbours, and to about 0.03 electron. In our tests an imbalance of under 0.2 electron followed the gradient poorly.", "The remaining notes are on the crystal's structure and ground state.", "The electrons with a U may settle in several states, and this is the lowest that a search found in this cell."]}, "run_times": {"this_property": ["r²SCAN+U single point with electric field gradients (16 atoms, 100 k-points, spin-polarised): 45 s on 16 vCPUs (AMD EPYC).", "r²SCAN+U single point (16 atoms, 100 k-points, spin-polarised): 2.3 min on 16 vCPUs (Intel Xeon).", "Together these used 49 vCPU-minutes."]}}